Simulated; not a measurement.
{"formula": "Zr4Nb3", "space_group": "P2_1/m", "property": "orbital make-up of the electronic states", "method": {"name": "r²SCAN, with Löwdin's projections of the states", "program": "our DFT code", "known_error": "In our tests on 61 crystals, our DFT code and VASP agreed within 0.05 eV on a centre and 1 point on a share nine times in ten, but another choice of orbitals often changes a share by 10 to 60% of itself, and typically moves a centre by 0.1 eV, or by 0.3 for an early metal's d and 0.7 for a metal's p."}, "notes": ["Our DFT code projects the states on free atoms' orbitals, made orthogonal by Löwdin's method, and our own script averages over energy, so counts and shares are approximate.", "A shell's centre is the mean energy of the middle 80% of its filled states, over all its element's atoms, and its marks are the means around their 10% and 90% points. Its count includes its share of the bonds, so a formally empty shell has one too.", "Energies are from the Fermi level, and states are counted down to −17 eV. A shell may have gaps between its marks, so its centre is a mean and needn't be a level. Weight in a distant band can pull a mark far out, and the centre too.", "Densities of states are of both spins, and are converged to about 5%, except beside narrow peaks and in dips. Those at the Fermi level are averaged over about 0.1 eV, so beside a steep edge they take in its tail.", "The rest of the states lies in shells that aren't named, such as most elements' outer s, or in no orbital, as between the atoms. Most metals' empty p shells aren't projected on, so their neighbours' counts and shares take in part of that weight."], "structure": {"cell": {"a": 7.544, "b": 4.812, "c": 8.6, "beta": 110.55}, "sites": [["Zr", "2e", 0.0801, 0.25, 0.0951], ["Zr", "2e", 0.3647, 0.25, 0.539], ["Zr", "2e", 0.8193, 0.25, 0.6882], ["Zr", "2e", 0.9156, 0.25, 0.3748], ["Nb", "2e", 0.2558, 0.25, 0.8428], ["Nb", "2e", 0.5008, 0.25, 0.2273], ["Nb", "2e", 0.6368, 0.25, 0.961]], "relaxed_in": "r²SCAN", "starting_structure": "a calculated one from the Open Quantum Materials Database"}, "values": {"filled_shells": {"Zr 4d": {"electrons_per_atom": 3.1, "centre_eV": -1.37, "lower_mark_eV": -2.8, "upper_mark_eV": -0.2}, "Nb 4d": {"electrons_per_atom": 4.3, "centre_eV": -1.61, "lower_mark_eV": -3.0, "upper_mark_eV": -0.3}}, "states_at_the_fermi_level_per_eV_per_atom": 1.34, "mean_states_per_eV_per_atom_in_ranges_from_the_fermi_level": {"−1.5 to 0 eV": 1.43, "−0.3 to 0 eV": 1.47, "0 to 0.3 eV": 1.38, "0 to 1.5 eV": 0.97}, "shares_at_the_fermi_level_percent": {"Zr 4d": 51, "Nb 4d": 36, "the rest": 13}, "states_at_the_fermi_level_per_eV_per_atom_of_its_element": {"Zr 4d": 1.2, "Nb 4d": 1.13}}, "ground_state": {"method": "r²SCAN", "program": "our DFT code", "energy_above_hull_meV_per_atom": 107, "magnetic_order": "none"}, "notes_on_the_results": {"notes": ["Within 1.5 eV of the Fermi level the density of states, per eV and atom and averaged over about 0.1 eV, is highest (1.62) at −1.20 eV. It stays above half of that from −1.58 to +0.83 eV, which reaches beyond those 1.5 eV. Within 1.5 eV of the Fermi level it is lowest (0.49) at +1.40 eV."]}, "run_times": {"this_property": ["Our DFT code, r²SCAN single point with density of states (14 atoms, 200 k-points, 1,120-point k-mesh for the density of states): 67 s on 16 vCPUs (AMD EPYC)."]}}